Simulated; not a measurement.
{"formula": "CsRb3Cd2Pb2", "space_group": "Pm", "property": "orbital make-up of the electronic states", "method": {"name": "r²SCAN, with Löwdin's projections of the states", "program": "our DFT code", "known_error": "In our tests on 61 crystals, our DFT code and VASP agreed within 0.05 eV on a centre and 1 point on a share nine times in ten, but another choice of orbitals often changes a share by 10 to 60% of itself, and typically moves a centre by 0.1 eV, or by 0.3 for an early metal's d and 0.7 for a metal's p."}, "notes": ["Our DFT code projects the states on free atoms' orbitals, made orthogonal by Löwdin's method, and our own script averages over energy, so counts and shares are approximate.", "A shell's centre is the mean energy of the middle 80% of its filled states, over all its element's atoms, and its marks are the means around their 10% and 90% points. Its count includes its share of the bonds, so a formally empty shell has one too.", "In our tests against measurement (in arXiv:1505.05245 and arXiv:2007.11150), r²SCAN put the d states of Zn and Cd 1.6 to 3.2 eV too high.", "Energies are from the valence-band top, and states are counted down to −17 eV. A shell may have gaps between its marks, so its centre is a mean and needn't be a level. Weight in a distant band can pull a mark far out, and the centre too.", "The shares of the highest filled and the lowest empty state are means over any states that are degenerate with them. Those within 0.3 eV can differ, since a flatter band nearby can outweigh that state.", "The empty d shell of Cs isn't projected on, so the other atoms' shares take in part of that weight.", "These states are calculated without spin–orbit coupling, which would split Cs 5p, Pb 6p and Rb 4p.", "The remaining notes are on the crystal's structure and ground state.", "Without spin–orbit coupling, the gap in r²SCAN of a compound of Pb, Bi or Po can be far wider than the real one, as it is in PbTe and Bi₂Te₃."], "caution": "Some of these results are doubtful; see the notes after them.", "values": {"filled_shells": {"Cs 5p": {"electrons_per_atom": 6.0, "centre_eV": -10.12, "lower_mark_eV": -10.1, "upper_mark_eV": -10.0}, "Rb 4p": {"electrons_per_atom": 6.0, "centre_eV": -12.76, "lower_mark_eV": -12.9, "upper_mark_eV": -12.6}, "Cd 4d": {"electrons_per_atom": 10.0, "centre_eV": -8.85, "lower_mark_eV": -9.2, "upper_mark_eV": -8.6}, "Pb 6s": {"electrons_per_atom": 1.8, "centre_eV": -7.93, "lower_mark_eV": -9.5, "upper_mark_eV": -5.4}, "Pb 6p": {"electrons_per_atom": 3.9, "centre_eV": -0.93, "lower_mark_eV": -3.2, "upper_mark_eV": -0.2}}, "shares_within_0.3_eV_of_the_valence_band_top_percent": {"Pb 6p": 80, "Cd 4d": 1, "the rest": 19}, "shares_within_0.3_eV_of_the_conduction_band_bottom_percent": {"Pb 6p": 18, "Pb 6s": 1, "the rest": 81}, "shares_of_the_highest_filled_state_percent": {"Pb 6p": 86, "Cd 4d": 1, "the rest": 14}, "shares_of_the_lowest_empty_state_percent": {"Pb 6p": 18, "Pb 6s": 5, "the rest": 77}}, "structure": {"cell": {"a": 7.209, "b": 6.87, "c": 7.459, "beta": 105.98}, "sites": [["Cs", "1a", 0, 0, 0], ["Rb", "1a", 0.3428, 0, 0.6641], ["Rb", "1b", 0.0606, 0.5, 0.3582], ["Rb", "1b", 0.7134, 0.5, 0.6928], ["Cd", "2c", 0.5341, 0.2499, 0.1785], ["Pb", "1a", 0.7776, 0, 0.4476], ["Pb", "1b", 0.2792, 0.5, 0.9189]], "relaxed_in": "r²SCAN", "starting_structure": "a calculated one from the Open Quantum Materials Database"}, "ground_state": {"method": "r²SCAN", "program": "our DFT code", "energy_above_hull_meV_per_atom": 2, "magnetic_order": "none"}, "notes_on_the_results": {"notes": ["The highest energy at which Cs 5p holds most of the states is −10.06 eV, and the next band begins 0.40 eV above that. The highest energy at which Rb 4p holds most of the states is −12.61 eV, and the next band begins 2.40 eV above that.", "The rest of the states lies in shells that aren't named, such as most elements' outer s, or in no orbital, as between the atoms. At the conduction-band bottom it is so large that the named shells are a poor description. Most metals' empty p shells aren't projected on, so their neighbours' counts and shares take in part of that weight."]}, "run_times": {"this_property": ["Our DFT code, r²SCAN single point with density of states (8 atoms, 100 k-points, 8×8×8 k-mesh for the density of states): 40 s on 16 vCPUs (AMD EPYC)."]}}